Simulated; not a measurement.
{"property": "XPS core-level shifts at a defect", "host": "bixbyite Sc₂O₃", "formula": "Sc2O3", "space_group": "Ia-3", "defect": "Zr on a site of Sc next to an interstitial H", "symbol": "Zr_Sc–H_i(0)", "charge": 0, "series": ["Core-level shifts of Zr in bixbyite Sc₂O₃", "Core-level shifts of the host's atoms around a guest on a site of Sc next to an interstitial H in bixbyite Sc₂O₃"], "method": "Every value is calculated by DFT, and not measured, in the plane-wave PAW program VASP 6.6.1. The cell has 160 sites, on a lattice from r²SCAN in our DFT code, with one mean-value k-point, a cutoff of 410 eV and the PAW files H, O, Sc_sv and Zr_sv. The start is the lowest state of this charge in an earlier search of many sites, shapes and spins, in r²SCAN and HSE06. Its relaxation is in the meta-GGA r²SCAN, as a closed shell. That state's bonds, charges and core levels are used to choose at most three atoms, within 5.5 Å of the defect. On that structure, r²SCAN, the screened hybrid HSE06 and the GGA PBEsol give each one's binding energy as the difference of two total energies (ΔSCF), without and with a whole core hole. Its electron leaves the cell, the valence electrons relax, and the atoms and the other core electrons are held. The hole has no spin, and there is no spin–orbit coupling. Such an energy holds a constant of the PAW file, so only its shift is given, from a reference in the same supercell. Our own code aligns each cell with the perfect one by its far atoms' core levels, and takes out the potential of a charged defect's images, as Kumagai and Oba's point charges (Phys. Rev. B 89, 195205) in the crystal's calculated static permittivity. Bader charges are from critic2, with the smooth valence density summed in the whole density's basins, so they can differ from all-electron ones. The warm-ups start from neutral atoms' density, which in a charged cell draws a harmless warning from VASP's mixer (BRMIX).", "definitions": "A positive shift is to a higher binding energy. It's that between two peaks of one sample, with one Fermi level, in the limit of few defects. A defect that moves the Fermi level also moves all the peaks together, which isn't counted. A charged defect's own potential is counted, with no screening by free carriers or by a nearby defect of the other sign. The initial-state part is from the Kohn–Sham core level in the ground state, and the screening part is the rest, which is negative where the electrons screen the hole better than at the reference. The final state is the one that an SCF with a closed shell reached, and there are no satellites, widths or intensities. Few atoms lie beside a dilute defect, so a shift doesn't show that its peak could be seen. A small v is a vacancy.", "lab_check": "This method missed its lab check, whose mark was a mean miss of 25%. On 36 shifts of a host's atom with one or two known bonds changed, r²SCAN's mean miss was 0.63 eV, or 56% of the measured shifts' mean size (59% in HSE06 and 52% in PBEsol). Of the 34 that were measured at 0.3 eV or more, it gave 33 the right sign and 1 almost no shift, but it gave the smaller shift of Si–H in silicon the wrong sign. All are lines of O, C, Si, Ge or As, so no metal's line was checked, and none was measured at a lone defect in a bulk crystal. They are of the same bond at a surface, at an interface or in a film, where its strain, screening and charge differ. Our shift was too large in 13 of the 14 where our defect was charged (mostly O–H), and too small in 15 of the 22 where it was neutral. On 6 shifts between two forms of a guest, mostly in heavily doped or implanted samples, r²SCAN's mean miss was 2.55 eV (89%), with every sign right. Most of that miss is from two shifts in SiO₂ between forms of opposite charge, which it made about 2.5 times too large.", "known_error": "In our tests in r²SCAN, a cell about twice as large moved 35 shifts at 16 charged defects by a mean 0.02 eV (1.5% of their mean size) and at most 0.08, and 12 shifts at 6 neutral ones by a mean 0.04 eV (6%) and at most 0.15, at a deep defect in silicon. A cutoff of 600 eV with harder PAW files for the light elements moved 20 shifts by a mean 0.01 eV (0.7%). Like atoms' core levels in the perfect cells differ by up to 0.04 eV, and mostly by under 0.01, so a shift of under 0.1 eV means little. Searching 61 defects again, with three times the random moves, found a lower state at 7 of their 183 stable charges (4%).", "notes": ["H has no core level."], "lines": [{"line": "Zr 3d", "atom": "Zr1", "which": "the defect's own Zr", "neighbours_in_r²SCAN": "1 H at 2.03 Å and 6 O at 2.07 to 2.22 Å", "Bader_charge_in_r²SCAN_e": 2.57, "against": "the line of Zr_Sc(+1) in the same crystal", "shift_eV": {"r²SCAN": -0.43, "HSE06": -0.48, "PBEsol": -0.41}, "agreement_between_methods": "The three methods agree on the sign. They span 0.07 eV, or 16% of their mean size.", "parts_in_r²SCAN_eV": {"initial_state": -0.29, "screening": -0.14}, "alignment_and_images_included_in_r²SCAN_eV": -0.18, "reference_sites_in_r²SCAN": [{"neighbours": "6 O at 2.07 to 2.15 Å", "Bader_charge_e": 2.61}]}, {"line": "O 1s", "atom": "O3", "which": "the O whose bonds the defect changes most, or one of several such, which is on or near a site of its own, 2.1 Å from the nearest part of the defect", "neighbours_in_r²SCAN": "1 Zr at 2.07 Å and 3 Sc at 2.10 to 2.17 Å", "Bader_charge_in_r²SCAN_e": -1.37, "against": "the line of O in the perfect crystal", "shift_eV": {"r²SCAN": 0.32, "HSE06": 0.34, "PBEsol": 0.32}, "agreement_between_methods": "The three methods agree on the sign. They span 0.02 eV, or 6% of their mean size.", "parts_in_r²SCAN_eV": {"initial_state": 0.32, "screening": 0.0}, "alignment_and_images_included_in_r²SCAN_eV": 0.09, "reference_sites_in_r²SCAN": [{"neighbours": "4 Sc at 2.08 to 2.16 Å", "Bader_charge_e": -1.38}]}, {"line": "Sc 2p", "atom": "Sc6", "which": "the Sc whose bonds the defect changes most, or one of several such, which is on or near a site of its own, 2.1 Å from the nearest part of the defect", "neighbours_in_r²SCAN": "6 O at 2.07 to 2.22 Å and 1 H at 2.11 Å", "Bader_charge_in_r²SCAN_e": 2.07, "against": "the line of Sc on the same kind of site in the perfect crystal", "shift_eV": {"r²SCAN": -0.06, "HSE06": -0.09, "PBEsol": -0.08}, "shift_from_the_mean_line_of_all_its_sites_eV": {"r²SCAN": -0.09, "HSE06": -0.12, "PBEsol": -0.1}, "agreement_between_methods": "The three methods agree that it's within 0.1 eV of zero. They span 0.03 eV.", "parts_in_r²SCAN_eV": {"initial_state": 0.11, "screening": -0.17}, "alignment_and_images_included_in_r²SCAN_eV": 0.09, "reference_sites_in_r²SCAN": [{"share": 0.25, "neighbours": "6 O at 2.12 Å", "Bader_charge_e": 2.08, "shift_from_the_mean_eV": 0.07}, {"is_this_atom's": true, "share": 0.75, "neighbours": "6 O at 2.08 to 2.16 Å", "Bader_charge_e": 2.07, "shift_from_the_mean_eV": -0.02}]}], "structure_in_r²SCAN": {"shape": "One Zr lies on a 6-fold site of Sc, with 1 H at 2.03 Å and 6 O at 2.07 to 2.22 Å. One H lies between the sites, with 1 Zr at 2.03 Å, 3 Sc at 2.11 to 2.44 Å and 6 O at 2.28 to 2.48 Å. Those two atoms are 2.03 Å apart. The site of Sc that holds Zr is of kind 2 of 2, which has 6 O at 2.08 to 2.16 Å in the perfect crystal.", "largest_force_eV_per_Å": 0.02, "triplet_above_the_closed_shell_at_this_structure_and_k_point_eV": 4.17, "nearest_and_most_shifted_atoms": {"columns": "atom, x, y and z (Å from the defect's middle), Bader charge (e), and initial-state shift (eV; O 1s, Sc 2p and Zr 3d) from its own site in the perfect crystal, or for one of the defect's own atoms from its reference", "rows": ["Zr1 0.441 0.637 -0.656 +2.57 -0.29", "H2 -0.441 -0.637 0.656 -0.59 –", "O3 -0.499 -0.820 -1.786 -1.37 +0.32", "O4 1.767 -0.799 0.057 -1.36 +0.14", "O5 -1.045 1.561 0.508 -1.35 +0.23", "Sc6 0.839 -2.020 1.608 +2.07 +0.11", "Sc7 -1.823 0.261 1.986 +2.06 +0.11", "O8 1.675 1.837 0.639 -1.39 +0.30", "O9 -0.628 1.841 -2.134 -1.38 +0.24", "O10 2.022 1.374 -2.027 -1.39 +0.13", "O11 -0.614 -1.252 2.881 -1.36 -0.14", "Sc12 -1.870 -2.071 -0.714 +2.08 +0.19", "O13 -2.913 -0.703 0.507 -1.37 -0.01", "O14 -0.627 -3.111 0.626 -1.37 -0.01", "Sc15 0.170 2.856 1.704 +2.07 +0.02", "Sc16 -1.952 2.869 -0.800 +2.08 -0.06", "Sc17 3.002 2.803 -0.782 +2.08 +0.17", "Sc18 -1.928 -2.121 4.172 +2.08 -0.19"]}, "references": {"Zr_Sc(+1)": "One Zr lies on a 6-fold site of Sc, with 6 O at 2.07 to 2.15 Å. The site of Sc that holds Zr is of kind 2 of 2, which has 6 O at 2.08 to 2.16 Å in the perfect crystal."}, "primitive_cell_Å": ["4.9169 4.9169 4.9169", "4.9169 -4.9169 -4.9169", "-4.9169 4.9169 -4.9169"], "supercell_matrix": [[1, 2, 1], [-2, -1, -1], [-1, 0, 1]], "nearest_image_Å": 13.9}, "run_times": ["r²SCAN relaxation in VASP, with core levels and a triplet's single point, 2 runs (160 to 161 atoms): 628 to 875 s each on 16 vCPUs (AMD EPYC, Intel Xeon).", "r²SCAN relaxation of the perfect cell in VASP, with core levels (160 atoms): 527 s on 16 vCPUs (AMD EPYC).", "r²SCAN single point in VASP, and its Bader charges in critic2, 3 runs (160 to 161 atoms): 238 to 498 s each on 16 vCPUs (AMD EPYC, Intel Xeon).", "r²SCAN single points without a core hole and with each, in VASP, from a semilocal warm-up, 4 runs (160 to 161 atoms): 513 to 2,110 s each on 16 vCPUs (AMD EPYC, Intel Xeon).", "HSE06 single point without a core hole, in VASP, from a semilocal warm-up, 3 runs (160 to 161 atoms): 1,832 to 2,988 s each on 16 vCPUs (AMD EPYC, Intel Xeon).", "HSE06 single point with a core hole, in VASP, from a semilocal warm-up, 7 runs (160 to 161 atoms): 1,684 to 2,953 s each on 16 vCPUs (AMD EPYC, Intel Xeon).", "PBEsol single points without a core hole and with each, in VASP, from a semilocal warm-up, 4 runs (160 to 161 atoms): 426 to 1,525 s each on 16 vCPUs (AMD EPYC, Intel Xeon).", "PBEsol single point without a core hole, in VASP, from a semilocal warm-up (160 atoms): 157 s on 16 vCPUs (AMD EPYC)."]}